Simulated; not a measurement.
{"formula": "TiNb6Mo2", "space_group": "C2/m", "property": "relaxed structure and formation energy", "method": {"name": "r²SCAN", "program": "dft", "known_error": "On alloys and other crystals with few anions or none in our tests, it missed measured formation enthalpies by 0.05 eV per atom and volumes by 1.5% on average. Its competing phases and elements may have used any of our builds. Put on one zero, their energies agreed within 0.13 meV per atom in nine of ten, but about one magnetic run in fifty ended in another state."}, "notes": ["A learned potential took the relaxation's first steps, and DFT finished it. No distortion of lower symmetry was looked for, except any that an order of spins or orbitals brings, so the crystal may be unstable against one.", "The hull is built from a list of measured and predicted phases of these elements, in the same method. Most of those were relaxed by a learned potential and then loosely by DFT, which in a few left the potential's cell as it was.", "In our tests the cohesive energies of 22 transition metals missed by 0.4 eV per atom on average, and a compound carries its elements' errors in proportion.", "The states at the Fermi level are averaged over about 0.1 eV.", "A label such as Nb1 counts that element's sites, in the structure's order.", "The formation energy is relative to ω-Ti (lower in r²SCAN than its usual form), bcc Nb and bcc Mo.", "Our list of phases has no other structure of this formula, so none was compared."], "values": {"formation_energy_eV_per_atom": -0.054, "energy_above_hull_meV_per_atom": 12, "cohesive_energy_eV_per_atom": 6.11, "band_gap_eV": 0.0, "states_at_fermi_level_per_eV_per_atom": 1.13, "unenhanced_sommerfeld_coefficient_mJ_per_K2_per_mol_of_atoms": 2.67, "density_g_per_cm3": 8.5, "volume_Å3_per_atom": 17.3, "magnetic_order": "none", "dimensions_of_bonding": 3, "is_polar": false, "nearest_neighbours_Å": {"Nb–Mo": 2.75, "Nb–Nb": 2.76, "Ti–Mo": 2.79}, "neighbours": {"Ti": "4 Mo at 2.79 Å, 8 Nb (4 at 2.93, 2 at 3.16 and 2 at 3.20 Å) and 2 Ti at 3.24 Å", "Nb1": "3 Mo (2 at 2.75 and 1 at 3.32 Å), 10 Nb at 2.81 to 3.44 Å and 1 Ti at 3.20 Å", "Nb2": "7 Nb (4 at 2.76 to 2.81 and 3 at 3.17 to 3.24 Å), 4 Mo (2 at 2.78, 1 at 3.32 and 1 at 3.35 Å) and 3 Ti (2 at 2.93 and 1 at 3.16 Å)", "Nb3": "3 Mo (2 at 2.76 and 1 at 3.33 Å) and 11 Nb at 2.87 to 3.30 Å", "Mo": "10 Nb (6 at 2.75 to 2.78 and 4 at 3.32 to 3.35 Å), 2 Ti at 2.79 Å and 2 Mo at 3.24 Å"}, "lowest_mixture_of_other_formulas": [{"formula": "Nb2Mo", "space_group": "I4/mmm", "share_of_atoms": 0.667, "formation_energy_eV_per_atom": -0.1, "structure_is_from": "Alexandria"}, {"formula": "Nb", "share_of_atoms": 0.222}, {"formula": "Ti", "share_of_atoms": 0.111}], "energy_above_that_mixture_meV_per_atom": 12}, "structure": {"cell": {"a": 10.359, "b": 3.245, "c": 9.846, "beta": 109.82}, "sites": [["Ti", "2a", 0, 0, 0], ["Nb", "4i", 0.0045, 0, 0.3267], ["Nb", "4i", 0.3239, 0, 0.113], ["Nb", "4i", 0.331, 0, 0.4374], ["Mo", "4i", 0.3355, 0, 0.7773]], "relaxed_in": "r²SCAN", "before_relaxation": {"source": "a calculated one from the Alexandria database", "space_group": "C2/m", "cell": {"a": 10.369, "b": 3.268, "c": 9.851, "beta": 109.47}, "sites": [["Ti", "2a", 0, 0, 0], ["Nb", "4i", 0.0033, 0, 0.3273], ["Nb", "4i", 0.3239, 0, 0.1125], ["Nb", "4i", 0.3305, 0, 0.4378], ["Mo", "4i", 0.3367, 0, 0.7783]]}}, "notes_on_the_results": {"notes": ["The relaxed crystal is itself among the listed phases, one from Alexandria.", "No lower state came from starting with parallel or opposed spins."]}, "run_times": {"relaxation_and_ground_state": ["The learned potential PET-MAD, first guess at the structure, which DFT may not use (9 atoms): 8 s on 4 vCPUs (AMD EPYC).", "r²SCAN single point, 2 runs (9 atoms): 10 s (80 k-points, spin-polarised) and 12 s (225 k-points, light settings) on 4 vCPUs (AMD EPYC).", "r²SCAN single point, 12 runs (9 atoms): from 7 s (225 k-points, spin-polarised, light settings) to 14 s (576 k-points) on 16 vCPUs (AMD EPYC), summing to 1.9 min.", "r²SCAN relaxation (9 atoms, 288 k-points, 6 steps): 16 s on 16 vCPUs (AMD EPYC).", "r²SCAN single point with band energies (9 atoms, 288 k-points, bands at 390 k-points): 20 s on 16 vCPUs (AMD EPYC).", "Together these used 42 vCPU-minutes."]}}